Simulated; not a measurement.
{"formula": "Rb2U2SnTe6", "space_group": "C2/m", "property": "electric field gradients and quadrupole couplings", "method": {"name": "r²SCAN+rVV10", "program": "dft", "known_error": "In our tests on 74 crystals, none a known magnet or with a U, 83 quadrupole couplings lay typically 10% from the measured ones, but small ones can be far off, and in four salts with nearly degenerate d orbitals Fe's Mössbauer splittings were mostly 1.6 to 3 times too large."}, "notes": ["The gradients are for atoms at rest. Vzz is the tensor's principal value of largest size. A coupling is the size of eQVzz/h, for the isotope's tabulated quadrupole moment Q (Stone, IAEA, INDC(NDS)-0833, 2021). A site's number counts its element's sites in the structure's order.", "Spin–orbit coupling is left out, which can move the gradients at and beside U, Sn and Te. In our tests it moved some heavy elements' by next to nothing, and Bi's in Bi₂Se₃ by over half.", "The gradients are those of the magnetic state, whose order, uneven filling of the orbitals or slight distortion can give a site a gradient or an asymmetry that the structure's symmetry forbids. Where it makes a site's atoms differ, the largest is given. An NQR line leaves out the hyperfine field of that order, which would split it.", "The remaining notes are on the crystal's structure and ground state.", "A partly filled 5f shell has several states in r²SCAN, and a calculation can end in one that is up to 0.1 eV per atom above the lowest, with another gap and another ranking of the magnetic orders.", "The ground state's moments on uranium are the spins alone, without the orbital moments that spin–orbit coupling brings. The real moments on uranium, and their order, may be quite different, or they may vanish.", "r²SCAN+rVV10 can choose the wrong magnetic order, or give one to a crystal that really has none."], "caution": "The crystal's structure or ground state is in some doubt; see the notes after the results.", "values": {"sites": {"Rb": {"Vzz_1e21_V_per_m2": -2.84, "asymmetry": 0.3, "Vzz_axis": "at 46° to its shortest bond (to Te)", "isotope": "87Rb", "quadrupole_coupling_size_MHz": 9.17, "highest_NQR_line_MHz": 4.65}, "U": {"Vzz_1e21_V_per_m2": null}, "Sn": {"Vzz_1e21_V_per_m2": -3.21, "asymmetry": 0.14}, "Te1": {"Vzz_1e21_V_per_m2": 14.5, "asymmetry": 0.16}, "Te2": {"Vzz_1e21_V_per_m2": 13.5, "asymmetry": 0.48}}}, "structure": {"cell": {"a": 7.754, "b": 13.522, "c": 8.876, "beta": 106.3}, "sites": [["Rb", "4g", 0, 0.1619, 0], ["U", "4h", 0, 0.3326, 0.5], ["Sn", "2c", 0, 0, 0.5], ["Te", "4i", 0.2836, 0, 0.2977], ["Te", "8j", 0.2379, 0.1707, 0.7002]], "relaxed_in": "r²SCAN+rVV10", "starting_structure": "a calculated one from the Alexandria database"}, "ground_state": {"method": "r²SCAN+rVV10", "program": "dft", "energy_above_hull_meV_per_atom": 25, "magnetic_order": "antiferromagnetic"}, "notes_on_the_results": {"notes": ["In 10²¹ V/m², Vzz comes out as −5.33 (asymmetry 0.65) at U. That isn't given as a value, since the f shell may be partly filled, and this calculation can't be relied on for which of its orbitals are filled.", "The remaining notes are on the crystal's structure and ground state.", "The ground state's band edges weren't searched for again with spin–orbit coupling, so its gap with that may be too wide.", "In r²SCAN+rVV10, a gap as narrow as this crystal's is often half the real one, or less."]}, "run_times": {"this_property": ["r²SCAN+rVV10 single point with electric field gradients (22 atoms, 72 k-points, spin-polarised): 3.0 min on 16 vCPUs (Intel Xeon)."]}}